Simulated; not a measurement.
{"formula": "Sc6IrAu5", "space_group": "Cmmm", "property": "Mössbauer parameters", "of": {"nucleus": "197Au"}, "method": {"name": "r²SCAN", "program": "dft", "known_error": "Those of linear gold(I) were 11 to 38% too small, and those of square-planar gold(III) up to 1.9 mm/s off, most of all where the measured one is near zero."}, "notes": ["Spin–orbit coupling is left out, which can move the gradients at and beside Ir and Au. In our tests it moved some heavy elements' by next to nothing, and Bi's in Bi₂Se₃ by over half.", "Where the asymmetry is near 1, the signs and Vzz's axis say little.", "The line was fitted to shifts from −1.47 to +2.45 mm/s, so one outside that range may be further off."], "caution": "Some of these results are doubtful; see the notes after them.", "structure": {"cell": {"a": 4.758, "b": 14.256, "c": 6.692}, "sites": [["Sc", "4k", 0, 0, 0.2413], ["Sc", "8n", 0, 0.3378, 0.2445], ["Ir", "2b", 0.5, 0, 0], ["Au", "2c", 0.5, 0, 0.5], ["Au", "4i", 0, 0.1662, 0], ["Au", "4j", 0, 0.1678, 0.5]], "relaxed_in": "r²SCAN", "starting_structure": "a calculated one from the Alexandria database"}, "values": {"sites": {"Au1": {"isomer_shift_mm_per_s": null, "quadrupole_splitting_mm_per_s": 0.39, "Vzz_1e21_V_per_m2": 3.16, "asymmetry": 0.98}, "Au2": {"isomer_shift_mm_per_s": null, "quadrupole_splitting_mm_per_s": -0.2}, "Au3": {"isomer_shift_mm_per_s": null, "quadrupole_splitting_mm_per_s": 0.13}}}, "ground_state": {"method": "r²SCAN", "program": "dft", "energy_above_hull_meV_per_atom": 19, "magnetic_order": "none"}, "notes_on_the_results": {"notes": ["The parameters are for atoms at rest. Velocities are for the γ ray of 77.3 keV. The splitting has the sign of eQVzz, for the ground level's tabulated quadrupole moment Q of +547 mb (Stone, IAEA, INDC(NDS)-0833, 2021). A site's number counts its element's sites in the structure's order.", "At Au1 the isomer shift comes out as +5.64 mm/s.", "At Au1 the asymmetry is so near 1 that the quadrupole splitting and Vzz have no sign.", "At Au2 the isomer shift comes out as +5.77 mm/s.", "At Au2, a coarser mesh of k-points changes the quadrupole splitting by 0.09 mm/s.", "So its gradient, in 10²¹ V/m², isn't given as a value: Vzz = −1.73 along b and η = 0.67.", "At Au3 the isomer shift comes out as +5.60 mm/s.", "At Au3, a coarser mesh of k-points changes the quadrupole splitting by 0.08 mm/s.", "So its gradient, in 10²¹ V/m², isn't given as a value: Vzz = +1.21 along a and η = 0.02.", "By Löwdin's projections in the DFT code, Au1's d orbitals hold 9.60 electrons, and dxy + dx²−y² − (dxz + dyz)/2 − dz² is +0.01, with z along the axis of Vzz; Au2's d orbitals hold 9.60 electrons, and dxy + dx²−y² − (dxz + dyz)/2 − dz² is 0.00, with z along the axis of Vzz; Au3's d orbitals hold 9.61 electrons, and dxy + dx²−y² − (dxz + dyz)/2 − dz² is 0.00, with z along the axis of Vzz. These counts move charge from anions to cations, so they compare only between sites with like neighbours, and to about 0.03 electron. A positive imbalance makes Vzz more positive, but uneven p orbitals, which aren't counted, often outweigh it.", "The isomer shift is against a source in Pt, from the density at the nucleus by a straight line that is fitted to the measured shifts of 12 sites. It misses those by nearly a fifth of their range, so the shift isn't given as a value."]}, "run_times": {"this_property": ["r²SCAN single point with electric field gradients (12 atoms, 900 k-points): 2.4 min on 4 vCPUs (Intel Xeon).", "r²SCAN single point with electric field gradients on a coarser k-mesh as a check (12 atoms, 384 k-points): 62 s on 4 vCPUs (Intel Xeon).", "r²SCAN single point (12 atoms, 384 k-points): 62 s on 4 vCPUs (AMD EPYC).", "Together these used 18 vCPU-minutes."]}}